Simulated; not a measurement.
{"formula": "Sc5Rh4Ag", "space_group": "P4/mmm", "property": "optical response and colour of a metal", "method": {"name": "r²SCAN", "program": "dft", "known_error": "In our tests on 21 metals, its reflectance near 633 nm missed the measured one by 4 percentage points in the median, but by 19 to 28 in copper, TiN and AuAl₂, and in an earlier test by 38 in VN."}, "notes": ["The spectrum is that of independent particles, without local fields or spin–orbit coupling. The free electrons' damping isn't calculated, but taken as 0.1 eV. The transitions between bands are smeared by 0.1 eV, and their lifetimes, which would smooth peaks and dips, are left out.", "A reflectance is a flat surface's at normal incidence, and the colour is that of its mirror reflection in daylight. They and ε are means over polarisations. The film is free-standing and has that mean ε, and the sunlight is AM1.5G. The sphere is far smaller than the wavelength, and a value for a range is a mean over photon energy. The dip is the lowest clear local minimum from 390 to 750 nm, and its place is only rough.", "The lowest plasmon is taken as the first energy at which ε₁ rises through zero with an ε₂ under 2, or under 5 if that zero is sharp. The strongest peak of energy loss can lie far higher. Over 8 eV ε₁ often grazes zero, so the plasmon can be many eV wide, and another zero could have counted. Its energy hasn't been tested against measurement."], "structure": {"cell": {"a": 3.198, "c": 16.856}, "sites": [["Sc", "1a", 0, 0, 0], ["Sc", "2g", 0, 0, 0.1922], ["Sc", "2g", 0, 0, 0.385], ["Rh", "2h", 0.5, 0.5, 0.0963], ["Rh", "2h", 0.5, 0.5, 0.2904], ["Ag", "1d", 0.5, 0.5, 0.5]], "relaxed_in": "r²SCAN", "starting_structure": "a calculated one from the Open Quantum Materials Database"}, "values": {"unscreened_plasma_energy_of_free_electrons_eV": 4.28, "polarisation_of_plasmon_and_onset": "none, as they are those of the mean ε", "lowest_plasmon_eV": 11.29, "interband_onset_eV": null, "reflectance_percent": {"450 nm": 30, "550 nm": 42, "633 nm": 59, "650 nm": 60}, "permittivity_at_633_nm": {"ε1": -5.9, "ε2": 9.1}, "dip_in_reflectance": {"wavelength_nm": 420, "reflectance_percent": 29}, "interband_ε2": {"0.5 eV": 90, "0.75 eV": 53, "1 eV": 34, "1.25 eV": 24, "1.5 eV": 16, "2 eV": 8.4, "3 eV": 6.7, "5 eV": 11}, "plasmonic_quality_−ε1/ε2_at_633_nm": 0.65, "colour_CIELAB": {"L*": 72, "a*": 9, "b*": 18, "C*": 20}, "sunlight_absorbed_by_an_opaque_piece_percent": 40, "daylight_through_a_10_nm_film_percent": 48, "width_of_hyperbolic_range_eV": 0.0, "absorption_of_a_small_sphere_in_water_um2_per_um3": {"400 to 700 nm": 24, "700 to 1350 nm": 5.8}, "mean_interband_ε2_from_800_to_2500_nm": 40}, "ground_state": {"method": "r²SCAN", "program": "dft", "energy_above_hull_meV_per_atom": 0, "magnetic_order": "none"}, "notes_on_the_results": {"notes": ["The mean ε₁ first rises through zero at 2.37 eV, but with an ε₂ of 6.8 that is too damped to count as a plasmon. The lowest zero that is sharp, or has little loss, is the plasmon at 11.29 eV.", "Up to 8 eV, the mean ε₂ of the transitions between bands has a local peak of 20 at 4.4 eV. It is already over 1 at 0.3 eV, the lowest energy that is looked at, so no onset is given. A clear window, in which it stays under 1 just above the plasmon, is looked for only where the plasmon lies under 5 eV.", "At 633 nm, by axis, ε is −4.3 + 9.9i across c and −9.1 + 7.3i along c. Depending on the polarisation, it reflects 53% across c and 70% along c, a contrast of 16 points by the unrounded values.", "Between 0.5 and 5 eV, a small sphere of it in water absorbs with its most prominent peak at 2.24 eV, where its cross-section for each volume is 32 μm² per μm³ and ε is −2.5 + 5.9i for the polarisation that absorbs most. By 5 eV that cross-section has risen further, to 46. The sphere's plasmon needs ε₁ near −3.5 and a small ε₂.", "From 4.38 eV to 4.52 eV, ε₁ is negative for one polarisation and positive for another, and that is the widest of several such stretches. But to count as hyperbolic it has to be larger in size than ε₂ in both, and no such range is 0.05 eV wide. Within that stretch it comes nearest at 4.46 eV, where ε is −2.1 + 19i across c and 2.5 + 22i along c."]}, "run_times": {"this_property": ["r²SCAN single point with independent-particle optics (10 atoms, 392 k-points, 170 bands, k·p interpolation between the k-points): 2.1 min on 4 vCPUs (AMD EPYC)."]}}